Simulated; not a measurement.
{"property": "core-level binding energies and their shifts (XPS)", "surface": "bare Cu(111)", "species": "AlMeCl2 (dichloro(methyl)aluminium), adsorbed whole. Its Al is bonded to 3 Cu of the surface; 2 of its Cl are each bonded to 1 Cu of the surface.", "structure_from": "r²SCAN+rVV10 in our DFT code relaxed it, after a search with a learned potential. It's the lowest structure found in which the adsorbate stays whole, and its reactions, which may lead lower, weren't searched for. In that functional it lies at -1.54 eV from the clean slab and the free adsorbate.", "series": ["Core levels after adsorption of the methylaluminium chlorides on bare Cu(111), changing the number of Cl", "Core levels after adsorption of compounds of Al on bare Cu(111), changing the ligands", "Core levels after adsorption of AlMeCl2 on the close-packed faces of bare metals, changing the metal", "Core levels after adsorption of AlMeCl2 on the metals, nitrides and oxides that meet in selective deposition, changing the surface"], "slab": "The slab was cut from the bulk crystal, with 4 atomic layers. The lowest 2 are held at the bulk's places. Here its cell has 64 Cu, Al, C, 3 H and 2 Cl in all, on 0.88 nm², which makes 1.14 of the added species per nm².", "definition": "A binding energy is the energy that takes one electron out of that atom's core shell, with the other electrons relaxed and the nuclei held, as in the main line of an X-ray photoelectron spectrum (XPS). It counts from the Fermi level. For a shift from a gas, the clean face's work function is added. A shift is this line less the other, so that a positive one is a higher binding energy. Its initial-state part is the change in the depth of the shell's Kohn–Sham level without a hole, and its final-state part is the rest, which is negative where the hole is better screened. Satellites, multiplets and vibrations are left out.", "method": "Plane-wave PAW DFT in VASP 6.6.1, in r²SCAN, RPBE and PBEsol, all on that one structure, with a cutoff of 450 eV, real-space projectors, Gaussian smearing of 0.15 eV, a shifted 4×4 mesh, and the Coulomb kernel cut off across the vacuum. The PAW files are Cu, Al_GW, C, H and Cl_GW. Each energy is the difference of two self-consistent total energies, with and without the hole (ΔSCF). The hole is spherical and has no spin, and the rest of the core is frozen. The runs have no spin. The electron goes to the Fermi level. Our own classical correction, for a charge and its mirror image with the calculated dipole, takes out the repulsion of the hole's periodic images. Charges are Bader's, from critic2, and count the hole's own. They're only a rough guide to a shift, since a hole makes its atom's basin swell, and the border between two atoms of one element moves easily. So a species' gain of Bader electrons overstates what the hole draws from the slab, most of all where its atom is bonded to the surface. A bond here is a distance within about 0.4 Å of the sum of two covalent radii.", "scale": "The calculation gives only differences, so each functional is made to match one measured line of each element, which no shift depends on: Al 2p3/2 at 72.7 eV from the Fermi level in aluminium (as given by Preobrajenski et al., 2021); Cl 2p3/2 at 207.39 eV in HCl gas (as given by Beach, 1985); C 1s at 290.84 eV in CH4 gas (as given by Wang and Chong, 2025); Cu 2p3/2 at 932.7 eV from the Fermi level in copper (as given by the X-Ray Data Booklet).", "known_errors": "Our lab check was on faces of metals, clean and with atoms or small molecules. r²SCAN missed 19 measured shifts of the substrate's own top atoms by 0.07 eV on average, or 20% of their mean size (RPBE by 0.06 eV and PBEsol by 0.06 eV), and by 0.1 at most, and had the right sign in 15 of the 15 of 0.2 eV or more. It missed 34 binding energies by 0.20 eV on average, or 0.05% (RPBE by 0.26 eV and PBEsol by 0.27 eV), and by 0.7 at most. In a change of those from one species or surface to another it missed by 0.29 eV, or 23% of the changes' mean size. That met our own marks. It had no case like this one, with such a species on this sort of substrate, so these values' errors may be larger. The scale of Al is set in a metallic crystal, and carries over to other materials less well. On such scales r²SCAN's binding energies of gases were off from measurements by -0.1 to +0.1 eV for Sn, -1.2 to -0.3 eV for Ti, -1.1 to -0.3 eV for Cr, +0.3 to +0.4 eV for Fe and +0.2 to +0.9 eV for Co (at most 0.3%), and no other element was tested. A distance between such a line and another element's has that error too, and shifts between like compounds should be surer. On the molecules by which we chose the PAW files, r²SCAN's shifts differed on average from those of all-electron PySCF, whose whole core relaxes, by 0.15 eV for Al (6%; 6 molecules; 0.09 eV in the final-state part alone), 0.09 eV for Cl (3%; 7 molecules; 0.03 eV in the final-state part alone), 0.05 eV for C (1%; 10 molecules; 0.03 eV in the final-state part alone) and 0.09 eV for Cu (16%; 3 molecules; 0.10 eV in the final-state part alone). In tests on Al, Cu or Ru, a line moved by 0.02 eV on average and 0.07 at most with the holes twice as far apart, at the same coverage (6 holes, in PBEsol); by 0.01 eV on average and 0.02 at most with a finer k-mesh (6 holes, in PBEsol); by 0.04 eV on average and 0.14 at most with a cutoff of 600 eV and exact projectors (6 holes, in r²SCAN). At the top of a tall species the holes' distance moved one by 0.11 eV. No thicker slab of a metal was tested. No shift of a surface species from a free molecule was checked against measurements, and such a one also has the error of the face's vacuum level. The lines are for this coverage, and include the field of the species in the other cells. In three PBEsol tests outside metals, a quarter of the coverage moved a line by 0.14 to 0.37 eV, or 14 to 27% of the species' change to the vacuum level. A line also depends on its structure: bonds 0.02 Å shorter moved one molecule's Hf 4f by 0.22 eV.", "substrate": {"about": "Its own lines are of a hole in a supercell of 64 atoms of the bulk crystal, at the slab's calculated lattice. The scales' crystals have lattices of their own, so even a pure metal's line can differ a little from the one that sets its scale.", "binding_energy_eV": {"Cu 2p3/2": {"r²SCAN": 932.8, "RPBE": 932.81, "PBEsol": 932.81}}, "clean_face's_work_function_eV": {"r²SCAN": 4.85, "RPBE": 4.61, "PBEsol": 4.92}, "work_function_with_the_species_in_r²SCAN_eV": 4.95}, "lines": [{"line": "Al 2p3/2", "atom": "Al1", "which_is": "Al in AlMeCl2, bonded to C and 2 Cl, and to 3 Cu of the surface", "atoms_like_it_with_itself": 1, "bond_lengths_ang": {"C": [1.95], "Cl": [2.23, 2.23], "surface Cu": [2.48, 2.7, 2.71]}, "height_over_the_clean_face's_outermost_heavy_atom_ang": 2.2, "binding_energy_eV": {"r²SCAN": 73.31, "RPBE": 73.32, "PBEsol": 73.25}, "shifts": [{"from": "free AlMeCl2's Al bonded to C and 2 Cl", "eV": {"r²SCAN": -3.38, "RPBE": -3.43, "PBEsol": -3.21}, "initial-state_part_in_r²SCAN_eV": -0.42, "final-state_part_in_r²SCAN_eV": -2.96}], "in_r²SCAN": {"bader_charge_without_and_with_the_hole_e": [2.18, 1.65], "species'_gain_of_bader_electrons_with_the_hole": 1.21, "correction_for_the_hole's_images_already_included_eV": -0.02}}, {"line": "Cl 2p3/2", "atom": "Cl2", "which_is": "Cl in AlMeCl2, bonded to Al, and to Cu of the surface", "atoms_like_it_with_itself": 2, "bond_lengths_ang": {"Al": [2.23], "surface Cu": [2.46]}, "height_over_the_clean_face's_outermost_heavy_atom_ang": 2.5, "binding_energy_eV": {"r²SCAN": 198.57, "RPBE": 198.6, "PBEsol": 198.58}, "shifts": [{"from": "free AlMeCl2's Cl bonded to Al", "eV": {"r²SCAN": -2.47, "RPBE": -2.6, "PBEsol": -2.4}, "initial-state_part_in_r²SCAN_eV": 0.43, "final-state_part_in_r²SCAN_eV": -2.9}], "in_r²SCAN": {"bader_charge_without_and_with_the_hole_e": [-0.74, -0.09], "species'_gain_of_bader_electrons_with_the_hole": 0.55, "correction_for_the_hole's_images_already_included_eV": -0.04}}, {"line": "C 1s", "atom": "C3", "which_is": "C in AlMeCl2, bonded to 3 H and Al", "atoms_like_it_with_itself": 1, "bond_lengths_ang": {"H": [1.09, 1.09, 1.09], "Al": [1.95]}, "height_over_the_clean_face's_outermost_heavy_atom_ang": 3.4, "binding_energy_eV": {"r²SCAN": 283.01, "RPBE": 283.12, "PBEsol": 283.1}, "shifts": [{"from": "free AlMeCl2's C bonded to 3 H and Al", "eV": {"r²SCAN": -2.51, "RPBE": -2.61, "PBEsol": -2.44}, "initial-state_part_in_r²SCAN_eV": -0.4, "final-state_part_in_r²SCAN_eV": -2.11}], "in_r²SCAN": {"bader_charge_without_and_with_the_hole_e": [-0.73, -1.38], "species'_gain_of_bader_electrons_with_the_hole": 0.51, "correction_for_the_hole's_images_already_included_eV": -0.16}}, {"line": "Cu 2p3/2", "atom": "Cu4", "which_is": "surface Cu bonded to 9 Cu, and to Cl and Al of the species", "atoms_like_it_with_itself": 2, "bond_lengths_ang": {"Cu": "2.52 to 2.57", "species Cl": [2.46], "species Al": [2.71]}, "height_over_the_clean_face's_outermost_heavy_atom_ang": 0.1, "binding_energy_eV": {"r²SCAN": 932.7, "RPBE": 932.7, "PBEsol": 932.71}, "shifts": [{"from": "the substrate's own line", "eV": {"r²SCAN": -0.1, "RPBE": -0.11, "PBEsol": -0.1}, "initial-state_part_in_r²SCAN_eV": -0.11, "final-state_part_in_r²SCAN_eV": 0.01}], "in_r²SCAN": {"bader_charge_without_and_with_the_hole_e": [0.06, 0.58], "correction_for_the_hole's_images_already_included_eV": 0.0}}, {"line": "Cu 2p3/2", "atom": "Cu5", "which_is": "surface Cu bonded to 9 Cu, and to Al of the species", "atoms_like_it_with_itself": 1, "bond_lengths_ang": {"Cu": "2.47 to 2.54", "species Al": [2.48]}, "height_over_the_clean_face's_outermost_heavy_atom_ang": -0.1, "binding_energy_eV": {"r²SCAN": 932.94, "RPBE": 932.95, "PBEsol": 932.94}, "shifts": [{"from": "the substrate's own line", "eV": {"r²SCAN": 0.14, "RPBE": 0.14, "PBEsol": 0.13}, "initial-state_part_in_r²SCAN_eV": 0.18, "final-state_part_in_r²SCAN_eV": -0.04}], "in_r²SCAN": {"bader_charge_without_and_with_the_hole_e": [-0.41, 0.06], "correction_for_the_hole's_images_already_included_eV": 0.0}}], "agreement_of_the_functionals": {"shifts_whose_sign_they_agree_on": 4, "shifts_whose_sign_they_disagree_on": 0, "other_shifts_within_0.1_eV_of_zero_in_one_or_more": 1, "their_mean_span": "0.12 eV, or 7% of the shifts' mean size"}, "clean_face's_top_atoms'_binding_energies_in_r²SCAN_eV": ["Cu bonded to 9 Cu, 0.0 Å deep: 932.48", "Cu bonded to 12 Cu, 2.0 Å deep: 932.77"], "structure": {"about": "In Å, with z along the outward normal. The atoms with lines are numbered, and the rest of the species and the slab's nearest atoms follow.", "cell_ang": [[10.07, 0.0, 0.0], [-5.035, 8.721, 0.0], [0.0, 0.0, 21.0]], "atoms": ["Al1 0.00 0.00 0.00", "Cl2 -1.72 1.39 0.30", "C3 -0.02 -1.49 1.25", "Cu4 -1.30 1.12 -2.10", "Cu5 -0.02 -1.07 -2.24", "H -0.02 -1.12 2.27", "H 0.86 -2.13 1.11", "H -0.91 -2.11 1.10", "Cl 1.76 1.35 0.29", "Cu 1.26 1.11 -2.12", "Cu -1.27 -0.32 -4.23", "Cu -0.01 -2.52 -4.24", "Cu 1.26 -0.32 -4.23", "Cu 1.24 -3.24 -2.20", "Cu -1.28 -3.24 -2.20", "Cu 2.50 -1.08 -2.21", "Cu -2.54 -1.08 -2.21", "Cu -3.82 1.12 -2.21", "Cu -2.51 1.84 -4.21", "Cu -2.54 3.32 -2.22", "Cu -0.01 1.83 -4.19", "Cu -0.02 3.34 -2.23", "Cu -6.29 1.12 -2.21", "Cu -2.53 -5.40 -2.22", "Cu -2.52 -2.52 -4.23", "Cu 2.51 -2.52 -4.24", "Cu -3.78 -0.34 -4.23"]}, "run_times": ["the ground state of a slab in VASP, in PBEsol and then RPBE and then r²SCAN (71 atoms): 1,412 s on 16 vCPUs (AMD EPYC).", "a core hole of a slab in VASP, in PBEsol and then RPBE and then r²SCAN, 5 runs (71 atoms): 1,283 to 2,812 s each on 16 vCPUs (AMD EPYC, Intel Xeon)."]}